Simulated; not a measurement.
{"formula": "Sr3AsN", "space_group": "Imma", "property": "large polarons", "method": {"name": "r²SCAN+rVV10, by Fröhlich's model and Feynman's solution of it, from the band masses, the Born charges and the vibrations at Γ, with the response to a field in r²SCAN", "program": "dft", "known_error": "In our tests on six simple semiconductors and halides, the electrons' coupling lay within 20% of the value that follows from measurements in five (listed by Devreese, arXiv:cond-mat/0004497) and was half of it in CuCl (whose measured phonon we took from memory), and holes, edges of d or f bands and compounds of Pb, Bi or Po weren't tested."}, "notes": ["Spin–orbit coupling is left out. Where an edge is made of the levels of As, other than s levels, it can change that carrier's mass severalfold, and the other values change with the mass.", "Masses are in electron masses, at the polar phonons' energy from each band edge, and α is the Fröhlich coupling. The model leaves out short-range forces, which can trap a carrier whatever its α."], "caution": "Some of these results are doubtful; see the notes after them.", "values": {"electron_frohlich_coupling": 1.32, "electron_polaron_binding_meV": 44, "electron_polaron_mass_m_e": 0.5, "hole_frohlich_coupling": 1.77, "hole_polaron_binding_meV": 60, "hole_polaron_mass_m_e": 1.0, "mean_longitudinal_polar_phonon_meV": 33}, "structure": {"cell": {"a": 7.136, "b": 10.107, "c": 7.205}, "sites": [["Sr", "4e", 0, 0.25, 0.0685], ["Sr", "8g", 0.25, 0.5366, 0.25], ["As", "4e", 0, 0.25, 0.5055], ["N", "4a", 0, 0, 0]], "relaxed_in": "r²SCAN+rVV10", "starting_structure": "a calculated one from the Alexandria database"}, "ground_state": {"method": "r²SCAN+rVV10", "program": "dft", "energy_above_hull_meV_per_atom": 9, "magnetic_order": "none"}, "notes_on_the_results": {"notes": ["ε∞ is 7.14 and ε₀ is 27.0, and 1/ε∞ − 1/ε₀, as a mean over directions, is 0.103. The longitudinal polar modes that screen most lie between 15 and 50 meV. One mean stands for them only roughly.", "Electrons, at Γ: the conductivity mass is 0.39, and α uses ⟨√m⟩² = 0.37, over 2 bands. Summed over the polar modes, α is 1.32, and with a mean phonon of 33 meV the length √(ħ/2mω) is 17.6 Å. The polaron is bound by 44.3 meV, and its mass is 0.50.", "Holes, at Γ: the conductivity mass is 0.71, and α uses ⟨√m⟩² = 0.66. Summed over the polar modes, α is 1.77, and with a mean phonon of 33 meV the length √(ħ/2mω) is 13.2 Å. The polaron is bound by 59.6 meV, and its mass is 1.0. By direction and band, the masses run from about 0.29 to 1.4 or more, so one mass stands for them only roughly.", "Each band within 0.12 eV of an edge is calculated out to 0.4 Å⁻¹ from it, and interpolated smoothly between the calculated directions. The conductivity mass is from the carriers' mean squared speed in those bands, by Boltzmann's weights. Their kT is set to two fifths of the phonons' energy, so that a parabolic band's current would be carried at that energy.", "For the coupling and the range of masses, a band is taken as a parabola in each direction, which understates α and the polaron's mass where it flattens further out. Where it doesn't reach the phonons' energy, the parabola is fitted where it comes nearest to that, and is rough. In the coupling, a split-off band counts by its Boltzmann factor at 300 K, or is left out if it's over 0.04 eV away and flat in some direction. A polaron's mass is the conductivity mass times the factor that Feynman's whole solution gives for the ellipsoid that best fits its band.", "The lowest vibration at Γ, at 20 cm⁻¹, is too near zero to tell whether the crystal would distort.", "With so narrow a calculated gap, ε∞ and a light band's mass can be far off, and the polarons' values with them.", "The remaining notes are on the crystal's structure and ground state.", "The crystal lies 9 meV per atom above another structure of this formula, one built by analogy with a form of Ca₃AsN, in space group Pnma.", "At its size, the gap in r²SCAN+rVV10 is typically 20 to 40% too narrow, by our tests, and can be under half the real one."]}, "run_times": {"this_property": ["r²SCAN+rVV10 finite-difference Γ-point phonons with their ground state (10 atoms, 108 k-points): 72 s on 16 vCPUs (AMD EPYC).", "r²SCAN DFPT permittivity and Born charges with their ground state (10 atoms, 108 k-points, 8×8×8 k-mesh for the density and further k-points of its own for the field's response): 36 s on 16 vCPUs (AMD EPYC).", "r²SCAN+rVV10 single point with band energies (10 atoms, 108 k-points, bands at 56 k-points): 9 s on 16 vCPUs (AMD EPYC).", "Together these used 31 vCPU-minutes."]}}